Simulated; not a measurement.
{"formula": "Sc4BiPSe2", "space_group": "P2/m", "property": "plasma frequency and Fermi velocity", "method": {"name": "r²SCAN", "program": "The DFT code and BoltzTraP2 26.3.1", "known_error": "In our tests on 28 metals, its plasma frequencies missed the measured ones by 13% in the median and were mostly too high, most of all in the magnets Fe and FeSn, at 1.7 and 2.6 times the measured."}, "notes": ["BoltzTraP2 interpolated the bands from 871 irreducible k-points. The sums over the Fermi surface are at 300 K, without spin–orbit coupling. The plasma frequency is Drude's, unscreened. All electrons are taken to have one mean free path λ, which isn't calculated. Correlations that make electrons heavier are left out."], "values": {"plasma_frequency_eV": 3.6, "rms_fermi_velocity_1e5_m_per_s": 4.75, "resistivity_times_mean_free_path_1e-16_ohm_m2": 18.9, "lowest_plasma_frequency_eV": 2.72, "highest_plasma_frequency_eV": 4.09, "resistivity_times_mean_free_path_along_best_axis_1e-16_ohm_m2": 15.2, "resistivity_times_mean_free_path_along_worst_axis_1e-16_ohm_m2": 32.1}, "structure": {"cell": {"a": 6.797, "b": 3.91, "c": 6.909, "beta": 109.17}, "sites": [["Sc", "2m", 0.2363, 0, 0.7238], ["Sc", "2n", 0.2524, 0.5, 0.2773], ["Bi", "1a", 0, 0, 0], ["P", "1f", 0, 0.5, 0.5], ["Se", "1e", 0.5, 0.5, 0], ["Se", "1g", 0.5, 0, 0.5]], "relaxed_in": "r²SCAN", "starting_structure": "a calculated one from the Alexandria database"}, "ground_state": {"method": "r²SCAN", "program": "dft", "energy_above_hull_meV_per_atom": 83, "magnetic_order": "none"}, "notes_on_the_results": {"notes": ["The plasma frequency is 4.09 eV at 2° from a, 3.85 along b and 2.72 at 2° from the normal to the ab plane, with a root mean square of 3.60. On their own k-mesh, these sums have 0.48 states per eV and atom at the Fermi level.", "The resistivity times λ is 15.2 × 10⁻¹⁶ Ω m² along a, 16.3 along b and 32.1 normal to the ab plane, with a harmonic mean of 18.9."]}, "run_times": {"this_property": ["r²SCAN single point with band energies, 5 runs (8 atoms, 250 k-points): from 10 s (bands at 126 k-points) to 26 s (bands at 871 k-points) on 16 vCPUs (AMD EPYC), summing to 72 s.", "BoltzTraP2, band interpolation and Boltzmann transport, 3 runs (8 atoms, 4 bands): from 3 s (126 irreducible k-points) to 5 s (871 irreducible k-points) on 4 vCPUs (AMD EPYC), summing to 12 s.", "Together these used 20 vCPU-minutes."]}}